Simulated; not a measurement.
{"title": "Ge₂H₆(g) → GeH₃* + GeH₃*, at the two atoms of one dimer (bare Si and bare Si) on otherwise H-covered Si(001)-2×1", "sort": "dissociative adsorption", "process": "epitaxy on Si from the vapour, or its doping, pretreatment or contamination", "equation": "Ge₂H₆(g) → GeH₃* + GeH₃*", "surface": "H-covered Si(001)-2×1: rows of dimers, eight to a cell. Each dangling bond bears H, except at the reacting site. The site is the two atoms of one dimer (Si and Si), which are bare. What it costs to uncover a site isn't counted. In the equation, * marks a group on the surface.", "molecules": ["digermane"], "series": [{"series": "dissociative adsorption, as the reaction changes (crystal: Si; face: (001)-2×1; cover of the other sites: H; at the two atoms of one dimer (bare Si and bare Si))", "what_changes": "the reaction", "here": "Ge₂H₆(g) → GeH₃* + GeH₃*"}, {"series": "dissociative adsorption, as the crystal changes (reaction: Ge₂H₆(g) → GeH₃* + GeH₃*; face: (001)-2×1; cover of the other sites: H; site: the two atoms of one dimer)", "what_changes": "the crystal", "here": "Si, at the two atoms of one dimer (bare Si and bare Si)"}, {"series": "dissociative adsorption, as the crystal changes (reaction: Ge₂H₆(g) → GeH₃* + GeH₃*; face: (001)-2×1; cover of the other sites: H; strain: that of growth on Si; at the two atoms of one dimer (bare Si and bare Si))", "what_changes": "the crystal", "here": "Si"}, {"series": "dissociative adsorption, as the face changes (reaction: Ge₂H₆(g) → GeH₃* + GeH₃*; crystal: Si; cover of the other sites: H)", "what_changes": "the face", "here": "(001)-2×1, at the two atoms of one dimer (bare Si and bare Si)"}, {"series": "dissociative adsorption, as the cover of the other sites changes (reaction: Ge₂H₆(g) → GeH₃* + GeH₃*; crystal: Si; face: (001)-2×1; at the two atoms of one dimer (bare Si and bare Si))", "what_changes": "the cover of the other sites", "here": "H"}, {"series": "dissociative adsorption, as the site changes (reaction: Ge₂H₆(g) → GeH₃* + GeH₃*; crystal: Si; face: (001)-2×1; cover of the other sites: H)", "what_changes": "the site", "here": "at the two atoms of one dimer (bare Si and bare Si)"}, {"series": "dissociative adsorption, as the site's atoms change (reaction: Ge₂H₆(g) → GeH₃* + GeH₃*; crystal: Si; face: (001)-2×1; cover of the other sites: H; site: the two atoms of one dimer)", "what_changes": "the site's atoms", "here": "at the two atoms of one dimer (bare Si and bare Si)"}, {"series": "dissociative adsorption, as a guest atom changes (reaction: Ge₂H₆(g) → GeH₃* + GeH₃*; crystal: Si; face: (001)-2×1; cover of the other sites: H; at the two atoms of one dimer (bare Si and bare Si))", "what_changes": "a guest atom", "here": "none"}], "method": {"slab": "The slab has 7 atomic layers, and was built at the bulk's r²SCAN+rVV10 lattice constants. Its lowest two layers are held, as is the underside's ending of H. The top's reconstruction and cover were chosen, and weren't tested against others. For this record DFT relaxed all but the 64 held atoms of the slab's 158 (Si₁₁₂H₄₆), in a periodic cell of 15.37 by 15.37 Å at 90° (2.36 nm²) that is 27.5 Å high.", "dft": "Plane-wave PAW DFT in our DFT code, with a cutoff of 510 eV (around which the plane waves fade out), the single k-point (0.25, 0.25), Gaussian smearing of 0.02 eV and a dipole correction. Each gas is one molecule in a box, at the same cutoff. Structures were converged on r²SCAN+rVV10's own forces, to 0.03 eV/Å unless a doubt says otherwise, by our optimiser, in which a learned potential only chooses the next point. Each energy is then a single point with a search for lower electronic states, magnetic ones included. The values in HSE06-D3(BJ), rev-vdW-DF2, RPBE and ωB97M-V are such single points on r²SCAN+rVV10's structures, and not those methods' own minima or saddles. RPBE has no dispersion term, so can put a state that dispersion binds, as it does a large adsorbed molecule, far too high.", "search": "Paths were searched with the potential PET-MAD (PET-MAD-S 1.6, learned from r²SCAN without spin), with D3(BJ) added. From 2 choices of reacting atoms it relaxed 295 poses with the bonds half made, tried to climb from 15 of them to saddles, and drove the bonds from 30 other starts, and found 23 paths, repeats included. 4 of the lowest paths were then tried in DFT. A path, or another reaction altogether, may exist.", "zero_point_terms": "They are harmonic, from the vibrations of 14 atoms at and around the reacting bonds, with all the others held. Each is for r²SCAN+rVV10's own states, and needn't suit a method whose value is between others.", "warnings": "The optimiser's points go through the program's interface for dynamics, which can warn of a trajectory's energy whenever the search jumps to an unrelated structure. A real change of electronic state at a given structure shows against its single point, and is then listed as a doubt."}, "known_errors": ["This sort of step missed our check against measurements. Against 3 measured activation energies of hydrides' and HCl's sticking on Si(001) and Ge(001), with zero-point terms added and the lowest of our mechanisms for each, r²SCAN+rVV10 was off by 0.33 eV on average (98% of their mean size), and too low in each. On the same structures the error was 0.26 eV (77%) in HSE06-D3(BJ), 0.21 eV (62%) in rev-vdW-DF2, 0.19 eV (57%) in RPBE. An apparent activation energy of sticking is only a rough measure of the saddle's energy from the gas.", "In 94 random steps of this kind, a second search with two to four times the tries found a path more than 0.1 eV lower, or one with no barrier, in 6, where barriers averaged 1.0 eV. Six slower ones hadn't ended, and neither search can find a mechanism that wasn't among its routes.", "On our structures, mostly of non-metals, VASP's single points repeated 133 of r²SCAN+rVV10's barriers to 0.008 eV on average (1% of their mean size), and 159 reaction energies to 0.012 eV (1%). A finer k-mesh moved such values by under 0.01 eV on average (under 1%), and by 0.17 eV at most.", "Energies are electronic ones, extrapolated to no smearing, with no zero-point, thermal or entropy terms and no spin–orbit coupling. They hold for this slab and coverage, and the slab's size wasn't varied for this case."], "reacting_bonds": {"where_the_product's_search_began": "GeH₃ goes to a surface Si atom and GeH₃ to the other", "bonds_to_form": ["Ge159–Si12", "Ge160–Si11"], "bonds_to_break": ["Ge159–Ge160"]}, "outcome": "No path for this step was found, so the barrier is unknown. One search ended thus: “It reacted in another way first.” The product is the lowest that a separate search with the potential found, relaxed by DFT.", "values": [{"quantity": "barrier", "definition": "No path was found.", "eV": null}, {"quantity": "adsorption energy", "definition": "The energy of the adsorbed complex less that of the reactants apart. It's negative where the gas binds, before it reacts. Only places near the reacting sites were searched.", "eV": {"r²SCAN+rVV10": -0.52, "HSE06-D3(BJ)": -0.72, "rev-vdW-DF2": -0.52, "RPBE": 0.23}, "agreement": "The slab's 3 methods with dispersion agree on the sign, and span 0.20 eV, or 38% of r²SCAN+rVV10's value. RPBE, without dispersion, has the opposite sign to r²SCAN+rVV10.", "zero_point_term_to_add_eV": {"r²SCAN+rVV10": 0.01}}, {"quantity": "reaction energy", "definition": "The energy of the surface after the step less that of the reactants apart. It's negative where the step releases energy.", "eV": {"r²SCAN+rVV10": -2.68, "HSE06-D3(BJ)": -2.89, "rev-vdW-DF2": -2.49, "RPBE": -1.87}, "agreement": "The slab's 3 methods with dispersion agree on the sign, and span 0.40 eV, or 15% of r²SCAN+rVV10's value. RPBE, without dispersion, has the same sign as r²SCAN+rVV10.", "zero_point_term_to_add_eV": {"r²SCAN+rVV10": 0.03}}], "notes": ["HSE06-D3(BJ)'s values are less sure, since the program warned of the surface before the step (dispersion reference change)."], "states": {"about": "All of these are r²SCAN+rVV10's, unless a key names another method. An atom's number is its place in the cell, and a bonded neighbour is any atom within about 1.3 times the sum of the covalent radii, which at a saddle can be a mere contact. Energies count from the surface before the step, with any arriving gas far away. Stiff vibrations are the harmonic ones above 1300 cm⁻¹, of the atoms around the reacting bonds alone. Bader's charges are left out where their basins were doubtful, and on a slab with covalent bonds between like atoms, where their signs can mislead. Löwdin's are on another scale, and are too positive by the electrons that their orbitals miss, as their mean shows. A slab's gap and edges are those of the whole thin slab at its k-points, surface states and underside included, so they aren't the material's own. Those points omit Γ, so they can overstate even the slab's gap, and serve only to compare states. Where a molecule has no bound empty level, its LUMO is a state of its box. The dipole is the whole cell's, and is positive where its positive end is on top.", "in_order": [{"state": "the surface before the step", "is": "a minimum", "bonded_neighbours_Å": {"Si11": "Si12 2.30, Si23 2.38, Si27 2.38", "Si12": "Si11 2.30, Si28 2.33, Si24 2.33"}, "loewdin_charges_e": {"Si11": -0.14, "Si12": 0.22, "mean of all atoms": 0.04}, "gap_eV": {"r²SCAN+rVV10": 1.17, "HSE06-D3(BJ)": 1.56}, "band_edges_from_the_vacuum_eV": {"r²SCAN+rVV10": {"highest_filled": -5.15, "lowest_empty": -3.97}, "HSE06-D3(BJ)": {"highest_filled": -5.33, "lowest_empty": -3.77}}, "dipole_e_Å": 0.14}, {"state": "the arriving gas", "is": "a molecule of Ge₂H₆", "lengths_Å": {"Ge159–Ge160": 2.4}, "stiff_vibrations_per_cm": [2136, 2141, 2145, 2146, 2155, 2156], "bonded_neighbours_Å": {"Ge159": "H166 1.52, H165 1.52, H164 1.52, Ge160 2.40", "Ge160": "H162 1.52, H163 1.52, H161 1.52, Ge159 2.40"}, "loewdin_charges_e": {"Ge159": 0.28, "Ge160": 0.28, "mean of all atoms": 0.04}, "homo_lumo_gap_eV": {"r²SCAN+rVV10": 6.99, "HSE06-D3(BJ)": 7.16}}, {"state": "the adsorbed complex", "is": "a minimum off the path, the lowest that was found with the gas whole, which may lie at another site", "energy_eV": -0.52, "lengths_Å": {"Ge159–Ge160": 2.4, "H162–Si11": 1.8, "Ge160–Si11": 3.23}, "stiff_vibrations_per_cm": [1745, 2135, 2149, 2157, 2168, 2177], "bonded_neighbours_Å": {"Si11": "H162 1.80, Si23 2.35, Si27 2.35, Si12 2.37", "Ge159": "H166 1.52, H164 1.52, H165 1.52, Ge160 2.40", "Ge160": "H161 1.52, H163 1.52, H162 1.61, Ge159 2.40", "H162": "Ge160 1.61, Si11 1.80"}, "loewdin_charges_e": {"Si11": 0.24, "Ge159": 0.29, "Ge160": 0.38, "H162": -0.07, "mean of all atoms": 0.04}, "gap_eV": {"r²SCAN+rVV10": 1.36, "HSE06-D3(BJ)": 1.79}, "dipole_e_Å": 0.53, "other_bonds_since_the_reactants": "Si11–H162 formed"}, {"state": "the surface after the step", "is": "a minimum", "energy_eV": -2.68, "lengths_Å": {"Ge159–Si12": 2.37, "Ge160–Si11": 2.37, "Ge159–Ge160": 4.13}, "stiff_vibrations_per_cm": [2116, 2118, 2128, 2130, 2134, 2136], "bonded_neighbours_Å": {"Si11": "Si27 2.36, Si23 2.36, Si12 2.41, Ge160 2.37", "Si12": "Si24 2.36, Si28 2.36, Si11 2.41, Ge159 2.37", "Ge159": "H165 1.53, H166 1.53, H164 1.53, Si12 2.37", "Ge160": "H163 1.53, H161 1.53, H162 1.53, Si11 2.37"}, "loewdin_charges_e": {"Si11": 0.04, "Si12": 0.04, "Ge159": 0.24, "Ge160": 0.24, "mean of all atoms": 0.04}, "gap_eV": {"r²SCAN+rVV10": 1.97, "HSE06-D3(BJ)": 2.43}, "band_edges_from_the_vacuum_eV": {"r²SCAN+rVV10": {"highest_filled": -5.38, "lowest_empty": -3.41}, "HSE06-D3(BJ)": {"highest_filled": -5.63, "lowest_empty": -3.21}}, "dipole_e_Å": 0.19}]}, "structures": {"about": "Positions in Å of the reacting groups and the atoms that hold them, with the vacuum along +z. The slab is periodic in its plane, so two bonded atoms may be printed a cell apart. The minima and saddles are r²SCAN+rVV10's.", "the surface before the step": "Si11 8.26 7.69 15.19; Si12 10.46 7.69 14.53; Si23 7.80 5.81 13.80; Si24 11.43 5.71 13.77; Si27 7.80 9.57 13.80; Si28 11.43 9.66 13.77", "the surface after the step": "Si11 8.41 7.69 14.99; Si12 10.81 7.68 14.99; Si23 7.80 5.77 13.77; Si24 11.42 5.76 13.76; Si27 7.80 9.61 13.76; Si28 11.42 9.61 13.77; Ge159 11.68 7.62 17.20; Ge160 7.54 7.75 17.20; H161 8.28 8.80 18.03; H162 6.06 8.11 17.17; H163 7.70 6.39 17.89; H164 13.15 7.23 17.17; H165 11.54 8.97 17.89; H166 10.93 6.57 18.02"}, "run_times": ["relaxations with the learned potential PET-MAD and D3(BJ) (158 atoms): 36 s on 8 vCPUs (Intel Xeon).", "search for the step's paths with the learned potential PET-MAD and D3(BJ), 2 runs (166 atoms): 5,043 to 7,383 s each on 16 vCPUs (AMD EPYC).", "r²SCAN+rVV10 relaxation in our DFT code, with the learned potential PET-MAD choosing the steps, 8 runs (158 to 166 atoms): 64 to 252 s each on 16 vCPUs (AMD EPYC).", "r²SCAN+rVV10 single point in our DFT code, with a search for lower electronic states, 8 runs (158 to 166 atoms): 100 to 171 s each on 16 vCPUs (AMD EPYC).", "r²SCAN+rVV10 relaxation of a molecule in our DFT code, with the learned potential PET-MAD choosing the steps (8 atoms): 21 s on 8 vCPUs (AMD EPYC).", "r²SCAN+rVV10 single point of a molecule in our DFT code, with a search for lower electronic states (8 atoms): 20 s on 8 vCPUs (AMD EPYC).", "r²SCAN+rVV10 search for saddles and their ends in our DFT code, with the learned potential PET-MAD choosing the steps, 2 runs (166 atoms): 7,648 to 11,479 s each on 16 vCPUs (AMD EPYC).", "search for the lowest product with the learned potential PET-MAD and D3(BJ) (166 atoms): 375 s on 16 vCPUs (AMD EPYC).", "rev-vdW-DF2 single point of a molecule in our DFT code, with a search for lower electronic states (8 atoms): 14 s on 8 vCPUs (AMD EPYC).", "RPBE single point of a molecule in our DFT code, with a search for lower electronic states (8 atoms): 6 s on 8 vCPUs (AMD EPYC).", "HSE06-D3(BJ) single point of a molecule in our DFT code, with a search for lower electronic states (8 atoms): 18 s on 8 vCPUs (AMD EPYC).", "rev-vdW-DF2 single point in our DFT code, with a search for lower electronic states, 4 runs (158 to 166 atoms): 67 to 127 s each on 16 vCPUs (AMD EPYC, Intel Xeon).", "RPBE single point in our DFT code, with a search for lower electronic states, 4 runs (158 to 166 atoms): 57 to 90 s each on 16 vCPUs (AMD EPYC).", "HSE06-D3(BJ) single point in our DFT code, with a search for lower electronic states, 3 runs (158 to 166 atoms): 22 to 25 s each on one H200.", "r²SCAN+rVV10 force constants by finite differences in our DFT code, 4 runs (158 to 166 atoms): 352 to 1,495 s each on 16 vCPUs (AMD EPYC).", "r²SCAN+rVV10 force constants by finite differences in our DFT code (8 atoms): 106 s on 8 vCPUs (AMD EPYC).", "HSE06-D3(BJ) single point in our DFT code, with a search for lower electronic states (166 atoms): 29 s on one H100.", "ωB97M-V single point in our DFT code, with a search for lower electronic states, 2 runs (166 atoms): 67 to 77 s each on one H200."]}